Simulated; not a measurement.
{"series": "Pb through openings in monolayer 1T-TiS₂", "what_changes": "the opening", "about": "These values are gathered from the members' own records, and the series may have further members that aren't given here. A pair of members is compared in the methods that have both. The methods disagree on it if two put it in opposite orders, each by more than any stated margin, and it's otherwise too close to tell if one is within that margin. Signs are counted likewise. A percentage is null where the mean size is within the margin. Agreement between methods doesn't show that they're right.", "quantities": [{"quantity": "the barrier for one neutral atom to pass through, from where it lands on the upper face (0 where it falls into the opening; a low one can hide a deep trap, as it leaves out the energy to get away), in eV", "methods_and_checks": ["Plane-wave PAW DFT in our DFT code, on a neutral, free-standing sheet. r²SCAN+rVV10 (in TaS₂ and NbS₂, rev-vdW-DF2) relaxed the minima and paths, which the learned potential PET-MAD-S 1.6 proposed, and the other functionals are single points at its structures. The barriers are unchecked, as we found no measured one for a metal's passage through a known opening. Against related measurements, mostly on supported sheets or bulk crystals, r²SCAN+rVV10 missed two of our marks. Taking a top under the free atom's energy plus 0.3 eV as passable, it gave 4 of 5 reported outcomes (3 of them inferred with DFT's help), but not the only one that was blocked, Au at bilayer silica. For K on graphene it gave a binding 46% (0.46 eV) stronger, and a height just over 7% lower, than those on graphite, against marks of 25% and 7%. It met our marks on 6 bond lengths in graphene's holes (1.2% off on average; 4 are EXAFS fits of N-doped carbon powders) and on adatoms' sites and magnetism (5 of 6 right, but not Co's site). The search can miss a lower path or minimum. A second one, with other random starts and twice the effort, moved 5 of 58 random cases' barriers by over 0.1 eV: one down by 0.4 eV (53%), and four up by 8 to 14%. Another learned potential led DFT to a barrier over 0.1 eV lower in 2 of 27 (by 4 to 5%), and to such a deeper minimum in 1 of 28 (by 7% of its binding). Cells about twice as large moved 10 barriers by 0.05 eV on average (1.5% of their mean, but 45% of the smallest), and their binding energies by up to 7%, though the cases that depend most on the k-mesh weren't among them. In 4 cases VASP, on the same structures, differed by up to 0.02 eV in the barrier (at most 8%) and up to 0.13 eV in the binding energy (29% of that one)."], "members": [{"member": "no defect", "r²SCAN+rVV10": 5.05, "HSE06+rVV10": 4.85, "rev-vdW-DF2": 4.74, "RPBE": 4.61}, {"member": "one S vacancy in the upper face", "note": "In r²SCAN+rVV10 the cell's moment is 1 μB at the upper landing and 4 at the top, so the barrier assumes that the spin changes freely on the way.", "r²SCAN+rVV10": 3.83, "HSE06+rVV10": 3.55, "rev-vdW-DF2": 3.59, "RPBE": 3.66}, {"member": "two S vacancies, one in each face and as close as they can be", "r²SCAN+rVV10": 1.59, "HSE06+rVV10": 1.56, "rev-vdW-DF2": 1.4, "RPBE": 1.58}], "agreement": {"margin": 0.1, "all methods": {"on_each_member's_sign": {"agree": 3, "disagree": 0}, "on_each_pair's_order": {"agree": 3, "disagree": 0}}, "HSE06+rVV10 against r²SCAN+rVV10": {"on_each_member's_sign": {"agree": 3, "disagree": 0}, "on_each_pair's_order": {"agree": 3, "disagree": 0}, "mean_difference": -0.17, "mean_absolute_difference_as_percent_of_the_mean_size": 4.9, "mean_absolute_difference_in_changes_between_members_as_percent_of_their_mean_size": 7.2}, "rev-vdW-DF2 against r²SCAN+rVV10": {"on_each_member's_sign": {"agree": 3, "disagree": 0}, "on_each_pair's_order": {"agree": 3, "disagree": 0}, "mean_difference": -0.247, "mean_absolute_difference_as_percent_of_the_mean_size": 7.1, "mean_absolute_difference_in_changes_between_members_as_percent_of_their_mean_size": 3.5}, "RPBE against r²SCAN+rVV10": {"on_each_member's_sign": {"agree": 3, "disagree": 0}, "on_each_pair's_order": {"agree": 3, "disagree": 0}, "mean_difference": -0.207, "mean_absolute_difference_as_percent_of_the_mean_size": 5.9, "mean_absolute_difference_in_changes_between_members_as_percent_of_their_mean_size": 12.4}}}, {"quantity": "the atom's binding energy in the deepest minimum that was found at the opening with the sheet's atoms in their places, from the free atom (positive where it binds), in eV", "methods_and_checks": ["Plane-wave PAW DFT in our DFT code, on a neutral, free-standing sheet. r²SCAN+rVV10 (in TaS₂ and NbS₂, rev-vdW-DF2) relaxed the minima and paths, which the learned potential PET-MAD-S 1.6 proposed, and the other functionals are single points at its structures. The barriers are unchecked, as we found no measured one for a metal's passage through a known opening. Against related measurements, mostly on supported sheets or bulk crystals, r²SCAN+rVV10 missed two of our marks. Taking a top under the free atom's energy plus 0.3 eV as passable, it gave 4 of 5 reported outcomes (3 of them inferred with DFT's help), but not the only one that was blocked, Au at bilayer silica. For K on graphene it gave a binding 46% (0.46 eV) stronger, and a height just over 7% lower, than those on graphite, against marks of 25% and 7%. It met our marks on 6 bond lengths in graphene's holes (1.2% off on average; 4 are EXAFS fits of N-doped carbon powders) and on adatoms' sites and magnetism (5 of 6 right, but not Co's site). The search can miss a lower path or minimum. A second one, with other random starts and twice the effort, moved 5 of 58 random cases' barriers by over 0.1 eV: one down by 0.4 eV (53%), and four up by 8 to 14%. Another learned potential led DFT to a barrier over 0.1 eV lower in 2 of 27 (by 4 to 5%), and to such a deeper minimum in 1 of 28 (by 7% of its binding). Cells about twice as large moved 10 barriers by 0.05 eV on average (1.5% of their mean, but 45% of the smallest), and their binding energies by up to 7%, though the cases that depend most on the k-mesh weren't among them. In 4 cases VASP, on the same structures, differed by up to 0.02 eV in the barrier (at most 8%) and up to 0.13 eV in the binding energy (29% of that one)."], "members": [{"member": "no defect", "r²SCAN+rVV10": 3.29, "HSE06+rVV10": 3.01, "rev-vdW-DF2": 3.4, "RPBE": 2.76}, {"member": "one S vacancy in the upper face", "r²SCAN+rVV10": 3.15, "HSE06+rVV10": 3.06, "rev-vdW-DF2": 3.31, "RPBE": 2.53}, {"member": "two S vacancies, one in each face and as close as they can be", "r²SCAN+rVV10": 2.97, "HSE06+rVV10": 3.03, "rev-vdW-DF2": 3.04, "RPBE": 2.31}], "agreement": {"margin": 0.1, "all methods": {"on_each_member's_sign": {"agree": 3, "disagree": 0}, "on_each_pair's_order": {"agree": 0, "disagree": 0, "too_close_to_tell": 3}}, "HSE06+rVV10 against r²SCAN+rVV10": {"on_each_member's_sign": {"agree": 3, "disagree": 0}, "on_each_pair's_order": {"agree": 0, "disagree": 0, "too_close_to_tell": 3}, "mean_difference": -0.103, "mean_absolute_difference_as_percent_of_the_mean_size": 4.6, "mean_absolute_difference_in_changes_between_members_as_percent_of_their_mean_size": 106.2}, "rev-vdW-DF2 against r²SCAN+rVV10": {"on_each_member's_sign": {"agree": 3, "disagree": 0}, "on_each_pair's_order": {"agree": 2, "disagree": 0}, "mean_difference": 0.113, "mean_absolute_difference_as_percent_of_the_mean_size": 3.6, "mean_absolute_difference_in_changes_between_members_as_percent_of_their_mean_size": 28.1}, "RPBE against r²SCAN+rVV10": {"on_each_member's_sign": {"agree": 3, "disagree": 0}, "on_each_pair's_order": {"agree": 3, "disagree": 0}, "mean_difference": -0.603, "mean_absolute_difference_as_percent_of_the_mean_size": 19.2, "mean_absolute_difference_in_changes_between_members_as_percent_of_their_mean_size": 40.6}}}]}